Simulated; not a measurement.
{"formula": "BaSr2O", "space_group": "Fd-3m", "property": "surface energy and work function", "of": {"face": "(1 1 1)", "termination": "half a plane of Sr, with Ba at 0.83 Å beneath it as cut"}, "method": {"name": "r²SCAN+rVV10 on a slab", "program": "dft", "known_error": "In our r²SCAN tests on four faces of Fe and Ni, work functions were 0.25 to 1.0 eV too low, and Fe's mean surface energy matched measurement; other magnets' are untested."}, "notes": ["The slab was started in the crystal's magnetic order, and no other was tried at the face.", "The surface stress is rough: in our test on one face of a metal, it went from 0.8 to 1.9 N/m with the mesh and the thickness.", "The moments are sizes, for each element's outermost atoms, however deep those lie. Each is within a sphere whose radius is about 0.4 of its atom's shortest bond, so a change in that bond at the face changes the value by that alone.", "The cut leaves half of one plane on each side, and a face that ends in a whole plane can have very different values.", "The cut breaks 16.7 Ba–Sr (4.60 to 4.63 Å), 5.6 Ba–Ba (4.70 to 4.92 Å) and 1.9 Sr–O (2.41 Å) bonds per nm², for the two new faces together.", "The slab is bare and stoichiometric. A learned potential (PET-OMat) chose its cut and starting positions, from which r²SCAN+rVV10 relaxed it, with its middle held. A reconstruction may have been missed, and no other thickness was tried.", "The remaining notes are on the crystal's structure and ground state.", "r²SCAN+rVV10 can give a metal moments that are too large, or that the real one lacks, and can choose the wrong order."], "caution": "Some of these results are doubtful; see the notes after them.", "structure": {"origin_choice": 2, "cell": {"a": 11.108}, "sites": [["Ba", "8a", 0.125, 0.125, 0.125], ["Sr", "16d", 0.5, 0.5, 0.5], ["O", "8b", 0.375, 0.375, 0.375]], "relaxed_in": "r²SCAN+rVV10", "starting_structure": "a calculated one from the Alexandria database", "slab": {"atoms": 32, "thickness_A": 12.7, "surface_cell": {"a": 7.98, "b": 13.51, "gamma": 90.0}}}, "values": {"surface_energy_J_per_m2": 0.43, "work_function_eV": 2.47, "tensile_surface_stress_averaged_over_directions_N_per_m": 0.1, "outer_atoms_move_out_from_slab_middle_A": {"Sr": -0.16}, "moment_within_spheres_of_topmost_atoms_μB": {"Ba": 0.29}, "their_moment_within_spheres_in_the_crystal_μB": {"Ba": 0.36}}, "ground_state": {"method": "r²SCAN+rVV10", "program": "dft", "energy_above_hull_meV_per_atom": 159, "magnetic_order": "antiferromagnetic"}, "notes_on_the_results": {"notes": ["Relaxing forms new Ba–O bonds of 2.57 Å.", "It moves O atoms by up to 2.2 Å, so the values are of a face that has rearranged, and may no longer end as it was cut.", "Another cut of this face gives 0.39 J/m², as the mean of its two sides.", "The remaining notes are on the crystal's structure and ground state.", "In its magnetic order, a distortion strains the crystal by up to 1.6% and shifts atoms by up to 0.06 Å, which is averaged out in the structure that is given."]}, "run_times": {"this_property": ["The learned potential PET-OMat, first guess at the structure, which DFT may not use (16 atoms): 8 s on 4 vCPUs (Intel Xeon).", "The learned potential PET-OMat, screening and relaxations of candidate slabs, 3 runs (at most 96 atoms): from 57 s (1 face) to 3.8 min (8 faces) on 16 vCPUs, summing to 6.3 min.", "r²SCAN+rVV10 relaxation in a fixed cell, 7 runs (spin-polarised, cell with vacuum): from 5.1 min (32 atoms, 15 k-points, 5 steps) to 12 min (32 atoms, 15 k-points, 8 steps) on 16 vCPUs, summing to 53 min.", "r²SCAN+rVV10 single point, 8 runs: from 28 s (16 atoms, 294 k-points) to 11 min (32 atoms, 28 k-points, spin-polarised, cell with vacuum) on 16 vCPUs (AMD EPYC), summing to 35 min.", "Together these used 25 vCPU-hours.", "These runs were for 4 cuts of its faces together."]}}